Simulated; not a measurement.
{"formula": "HgSiSe3", "space_group": "P-1", "property": "band gap", "method": {"name": "HSE06, without phonons or spin–orbit coupling, but for the values that name the coupling", "program": "dft", "known_error": "In our tests on 150 semiconductors to which it gave 1 to 4 eV, HSE06 missed the measured gap by 0.3 eV on average, and was up to about 1 eV too narrow in ionic ones."}, "notes": ["HSE06's band edges were sought on its k-mesh, at points where the ground state's bands lie at or near their edges, and where its own levels pointed to a narrower gap. So a place that symmetry doesn't fix is usually taken from those bands, and is only rough.", "The change that spin–orbit coupling makes to the gap is from HSE06 made self-consistent with it.", "Coordinates of k are in the reciprocal axes of the conventional cell."], "values": {"band_gap_eV": 2.26, "gap_type": "indirect", "valence_top_at": "near k = (0.29, −0.57, 0.02)", "conduction_bottom_at": "near k = (0.04, −0.48, 0.17)", "least_direct_gap_eV": 2.32, "least_direct_gap_at": "near k = (−0.14, 0.5, 0.01)", "band_gap_with_spin_orbit_eV": 2.26, "least_direct_gap_with_spin_orbit_eV": 2.31}, "structure": {"cell": {"a": 6.341, "b": 6.575, "c": 7.566, "alpha": 100.86, "beta": 89.78, "gamma": 119.39}, "sites": [["Hg", "2i", 0.1869, 0.3912, 0.3663], ["Si", "2i", 0.4182, 0.8236, 0.8251], ["Se", "2i", 0.0674, 0.4634, 0.7613], ["Se", "2i", 0.363, 0.1467, 0.9202], ["Se", "2i", 0.3677, 0.14, 0.4226]], "relaxed_in": "r²SCAN+rVV10", "starting_structure": "a calculated one from the Alexandria database"}, "ground_state": {"method": "r²SCAN+rVV10", "program": "dft", "energy_above_hull_meV_per_atom": 31, "band_gap_eV": 1.65, "band_gap_with_spin_orbit_eV": 1.65, "magnetic_order": "none"}, "notes_on_the_results": {"notes": ["At their nearest, the two edges' k-points lie 0.28 Å⁻¹ apart."]}, "run_times": {"this_property": ["HSE06 single point with band energies, 2 runs (10 atoms): 8 s (18 k-points, bands at 4 k-points) and 14 s (48 k-points, bands at 7 k-points) on 16 vCPUs (AMD EPYC).", "HSE06+SOC single point with band energies (10 atoms, 18 k-points, bands at 4 k-points): 2.3 min on 16 vCPUs (Intel Xeon).", "Together these used 43 vCPU-minutes."]}}